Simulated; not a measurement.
{"formula": "Ir(SH)Se", "space_group": "P3m1", "property": "relaxed structure and formation energy", "method": {"name": "r²SCAN+rVV10", "program": "dft", "known_error": "On layered crystals in our tests, it missed measured formation enthalpies by 0.08 eV per atom and volumes by 1.9% on average. Its competing phases and elements may have used any of our builds. Put on one zero, their energies agreed within 0.13 meV per atom in nine of ten, but about one magnetic run in fifty ended in another state."}, "notes": ["A learned potential took the relaxation's first steps, and DFT finished it. No distortion of lower symmetry was looked for, except any that an order of spins or orbitals brings, so the crystal may be unstable against one.", "The values with spin–orbit coupling rest on a further run, with no atom moved. All the others leave it out.", "The hull is built from a list of measured and predicted phases of these elements, in the same method. Most of those were relaxed by a learned potential and then loosely by DFT, which in a few left the potential's cell as it was.", "In our tests the cohesive energies of 22 transition metals missed by 0.4 eV per atom on average, and a compound carries its elements' errors in proportion.", "The formation energy leaves out zero-point energy, which matters with so much hydrogen.", "Our list of phases has no other structure of this formula, so none was compared.", "The gap in r²SCAN+rVV10 is typically 20 to 30% too narrow, by our tests.", "With spin–orbit coupling a gap in r²SCAN+rVV10 is usually too narrow, so it needn't be nearer the real one than the gap without."], "caution": "Some of these results are doubtful; see the notes after them.", "values": {"formation_energy_eV_per_atom": -0.324, "energy_above_hull_meV_per_atom": 31, "cohesive_energy_eV_per_atom": 4.25, "band_gap_eV": 1.59, "gap_is_direct": false, "least_direct_gap_eV": 1.81, "density_g_per_cm3": 7.69, "volume_Å3_per_atom": 16.43, "magnetic_order": "none", "formation_energy_with_spin_orbit_eV_per_atom": -0.321, "band_gap_with_spin_orbit_eV": 1.4, "least_direct_gap_with_spin_orbit_eV": 1.68, "dimensions_of_bonding": 2, "is_polar": true, "nearest_neighbours_Å": {"H–S": 1.36, "Ir–S": 2.36, "Ir–Se": 2.51}, "neighbours": {"Ir": "3 S at 2.36 Å and 3 Se at 2.51 Å [IrS₃Se₃ octahedron, angles 81 to 103°]", "H": "1 S at 1.36 Å, facing 3 Se at 2.84 Å (S–H···Se 132°)", "Se": "3 Ir at 2.51 Å", "S": "1 H at 1.36 Å and 3 Ir at 2.36 Å"}, "shortest_distances_of_other_pairs_Å": {"Ir–Ir": 3.69}, "lowest_mixture_of_other_formulas": [{"formula": "IrS2", "space_group": "Pnma", "share_of_atoms": 0.375, "formation_energy_eV_per_atom": -0.531, "structure_is_from": "the Materials Project"}, {"formula": "IrSe2", "space_group": "Pnma", "share_of_atoms": 0.375, "formation_energy_eV_per_atom": -0.414, "structure_is_from": "the Materials Project"}, {"formula": "H2", "space_group": "I4/mmm", "share_of_atoms": 0.25, "formation_energy_eV_per_atom": -0.004, "structure_is_from": "the Materials Project"}], "energy_above_that_mixture_meV_per_atom": 31}, "structure": {"cell": {"a": 3.685, "c": 5.588}, "sites": [["Ir", "1a", 0, 0, 0], ["H", "1b", "1/3", "2/3", 0.4251], ["Se", "1c", "2/3", "1/3", 0.7626], ["S", "1b", "1/3", "2/3", 0.1815]], "relaxed_in": "r²SCAN+rVV10", "before_relaxation": {"source": "a calculated one from the Alexandria database", "space_group": "Cm", "cell": {"a": 6.464, "b": 3.731, "c": 6.547, "beta": 108.44}, "sites": [["Ir", "2a", 0, 0, 0], ["H", "2a", 0.4584, 0, 0.3873], ["Se", "2a", 0.5994, 0, 0.79], ["S", "2a", 0.3859, 0, 0.164]]}}, "notes_on_the_results": {"notes": ["The crystal's relaxation moved far from the starting structure.", "The crystal's relaxation began in space group Cm with 4 atoms in the primitive cell, and ended within 0.03 Å of the higher symmetry of space group P3m1.", "Through its 3 Se and 3 S, Ir shares edges with 6 Ir.", "The strongest bonds, judged by their lengths, form layers, and the shortest contact between those is H–Se at 2.84 Å. Between atoms other than H it is Se–S at 3.88 Å.", "The formation energy is relative to fcc Ir, H₂ molecules, trigonal Se and orthorhombic S₈.", "No moments survive from a start with parallel spins.", "The band gap is indirect, from a point near k = (0, 0.17, 0.38) to K. The least direct gap lies at a point near k = (0, 0.25, 0.3). Here k is in the reciprocal axes of the conventional cell."]}, "run_times": {"relaxation_and_ground_state": ["The learned potential PET-MAD, first guess at the structure, which DFT may not use (4 atoms): 18 s on 4 vCPUs (Intel Xeon).", "r²SCAN+rVV10 single point, 2 runs (4 atoms): 7 s (96 k-points) and 9 s (108 k-points, spin-polarised) on 4 vCPUs (Intel Xeon).", "r²SCAN+rVV10 relaxation, 2 runs (4 atoms): 15 s (108 k-points, 15 steps) and 15 s (128 k-points, 6 steps) on 4 vCPUs (Intel Xeon).", "r²SCAN+rVV10 relaxation (4 atoms, 576 k-points, 6 steps): 13 s on 16 vCPUs (Intel Xeon).", "r²SCAN+rVV10 single point with band energies, 3 runs (4 atoms, 128 k-points): from 9 s (bands at 67 k-points) to 10 s (bands at 91 k-points) on 4 vCPUs (Intel Xeon), summing to 29 s.", "r²SCAN+rVV10+SOC single point with band energies (4 atoms, 96 k-points, bands at 16 k-points): 13 s on 4 vCPUs (Intel Xeon).", "r²SCAN+rVV10+SOC single point with band energies (4 atoms, 96 k-points, with a search for the band edges over many further k-points): 5 s on 16 vCPUs (Intel Xeon).", "Together these used 12 vCPU-minutes."]}}